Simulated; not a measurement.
{"formula": "AlTe", "space_group": "Fmm2", "property": "electric field gradients and quadrupole couplings", "method": {"name": "r²SCAN+rVV10", "program": "dft", "known_error": "In our tests on 74 crystals, 83 quadrupole couplings of various elements lay typically 10% from the measured ones, and within 25% four times in five, though small ones can be far off."}, "notes": ["The gradients are for atoms at rest. Vzz is the tensor's principal value of largest size. A coupling is the size of eQVzz/h, for the isotope's tabulated quadrupole moment Q (Stone, IAEA, INDC(NDS)-0833, 2021).", "Spin–orbit coupling is left out, which can move the gradients at and beside Te. In our tests it moved some heavy elements' by next to nothing, and Bi's in Bi₂Se₃ by over half.", "The remaining notes are on the crystal's structure and ground state.", "Without spin–orbit coupling, a narrow gap in r²SCAN+rVV10 of a compound of Sb, Te, Hg or Tl can be too wide as well as too narrow."], "structure": {"cell": {"a": 4.092, "b": 17.608, "c": 7.044}, "sites": [["Al", "8c", 0, 0.0728, 0], ["Te", "8c", 0, 0.1448, 0.3341]], "relaxed_in": "r²SCAN+rVV10", "starting_structure": "a calculated one from the Alexandria database"}, "values": {"sites": {"Al": {"Vzz_1e21_V_per_m2": -3.36, "asymmetry": 0.01, "Vzz_axis": "along b (towards a neighbouring Al)", "isotope": "27Al", "quadrupole_coupling_size_MHz": 11.9, "highest_NQR_line_MHz": 3.58}, "Te": {"Vzz_1e21_V_per_m2": -13.4, "asymmetry": 0.07}}}, "ground_state": {"method": "r²SCAN+rVV10", "program": "dft", "energy_above_hull_meV_per_atom": 6, "magnetic_order": "none"}, "notes_on_the_results": {"notes": ["By Löwdin's projections, Al's p orbital along the axis of Vzz holds 0.79 electrons, and the two across it 0.55 each on average. These counts move charge from anions to cations, so they compare only between sites with like neighbours, and to about 0.03 electron. In our tests such counts followed large changes of a gradient, but not always those of about 10%.", "The remaining notes are on the crystal's structure and ground state.", "The crystal's relaxation began in space group C2 with 4 atoms in the primitive cell, and ended within 0.03 Å of the higher symmetry of space group Fmm2."]}, "run_times": {"this_property": ["r²SCAN+rVV10 single point with electric field gradients (4 atoms, 324 k-points): 15 s on 4 vCPUs (Intel Xeon).", "r²SCAN+rVV10 single point (4 atoms, 324 k-points): 21 s on 4 vCPUs (Intel Xeon).", "Together these used 2.4 vCPU-minutes."]}}